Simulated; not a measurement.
{"film": "Ir", "face": "Ir(111)", "precursor": "Ir(acac)3", "co_reactants": ["AlH3(N(CH3)3)"], "abbreviations": {"Hacac": "acetylacetone (enol), C5H8O2", "acac": "acetylacetonate, C5H7O2"}, "about": "A calculated cycle of thermal atomic layer deposition (ALD), in growth on one face of the film itself, so it says nothing of nucleation on another material. Its values are calculated, and use a measurement only where they say so. The precursor and the process may never have been tried, and volatility wasn't calculated. * marks an adsorbed species, (g) a gas and (s) a solid. Formulas show which atoms are joined, and no multiple bonds.", "caveat": "In rev-vdW-DF2's tests of this slab with Cl, CO and an adatom, a finer k-mesh than the energies' moved an energy of adsorption by up to 0.02 eV (1.0%), a wider cell (where the site was the same) by 0.05 eV (2.3%), and more held layers by 0.06 eV (2.9%), where the percentages are of those energies' mean size.", "series": ["Thermal ALD on Ir(111) with AlH3(N(CH3)3), in which the metal's precursor changes", "Thermal ALD on Ir(111) from Ir(acac)3, in which the co-reactant changes", "Thermal ALD from Ir(acac)3 and AlH3(N(CH3)3), in which the film or its face changes"], "conditions": "Ir(acac)3 at 10 Pa for 2 s, then AlH3(N(CH3)3) at 100 Pa for 10 s, each followed by 5 s in vacuum.", "method": {"slab": "The slab was cut from the crystal at rev-vdW-DF2's lattice (a = 3.859 Å), and is 11.1 Å thick, with its lowest 67% of atoms held.", "dft": "Plane-wave PAW DFT in our DFT code. Each adsorbed fragment and each step was calculated alone on a slab about 11 to 14 Å wide. Learned potentials proposed poses and paths, and rev-vdW-DF2 gave the structures and the adsorbates' harmonic vibrations. r²SCAN+rVV10, optB88-vdW and RPBE are single points on those. optB88-vdW is close kin to rev-vdW-DF2, so their agreement shows little. RPBE has no dispersion, and can leave a molecule unbound on those structures, which acts as a false barrier to its landing, so its kinetics means little for bulky precursors.", "network": "The steps were listed by rule: the loss of each ligand, the scissions of small fragments, chosen transfers of H and of ligands, and the ways to volatile products. A step outside that list may be faster. A metal complex or silane that any of our cycles doses is taken only in the pose in which it lands, even where a step makes it on the face. Some have a form that is lower by 0.2 to about 2 eV, so such a step can be far too slow. A larger ligand breaks down only by the one or two routes that a rough search with the learned potential PET-MAD found easiest, and takes H in one order. That choice matters: for one Ru precursor, adding other cycles' carbon fragments cut the growth 7 to 600 times, and the precursor's own deposition thousands of times. The co-reactant by itself runs on all this cycle's steps, which depend on the precursor's ligands, so its own deposit, and whether growth counts as self-limited, can differ greatly between cycles on one face.", "rates": "Harmonic transition-state theory, on the adsorbates' own modes less a saddle's lowest, with those under 50 cm⁻¹ raised to that, and ideal gases with their full entropy. There's no tunnelling, and equivalent paths count once. Diffusion and a molecule's landing in its adsorbed state are assumed to have no barrier. An atom joins or leaves a solid, with no barrier, as a bare adatom. On a flat face a lone one usually lies well above the solid, so the last ligand may leave more easily at a real step or island. A metal atom can also do so with one of the face's O, as at a kink, and in a further run with one halogen. Either can give etching, which may or may not be real. Where DFT's layers of a compound film's own elements, or of Al or Zn, gather into islands, atoms also pass straight between those and the solids, which can speed etching as well as growth, though a step's values are a lone adatom's. Other atoms first have to leave theirs.", "simulation": "Our own mean-field rate equations, with 15 sites a nm² and nothing fitted to measurements, ran from the clean face for up to 100 cycles. Residues can go on building up for thousands, so even a growth that isn't marked as still changing may later fall, or stop. By-products never return, one with a metal, Si or B but no C or H leaves no faster than its vapour pressure in that functional allows (where it isn't also a reactant, and the calculated solids and 100 Pa of O2 can make it up; RPBE's is often many powers of ten above the others', and can give false etching), and the face keeps its structure. In a cycle, residues stay on top and block the face, and a solid that their chemical potentials favour is only noted. The precursor was also run by itself, on the steps that all its cycles on this face share, and once more with its metal's carbides, nitrides, oxides and phosphides free to grow and one atomic layer of the film within reach. Any carbon of its own can also become graphite, with no barrier, in a third such run, and in no other. In those three its own O, and its N except on a nitride, are crowded as its other fragments are. No other solid has a surface of its own, so the model can miss the growth of an oxide that ends a real window. The cycles ended sooner only where they repeated exactly, or were very slow to integrate. Any others are marked as still changing if their deposit varied by over 5% plus 0.005 atoms a nm² in the last 30, unless they swing. A swing's mean can depend on the time steps. Bare foreign adatoms that are under 1e-20 a site name no solid, unless the face also holds islands of them, or bare carbon chains.", "crowding": "A fragment's binding weakens as in DFT's layers of it, or of one with the same two or more atoms other than H, and steeply beyond the densest, which a small cell can make too sharp for a large ligand. Any other, and NH3, is raised by the layer's spreading pressure times its van der Waals footprint, and if it's volatile by at most its binding. Any attraction in DFT's layers is left out, unless single atoms gather into islands. A gas with a calculated vapour pressure counts as volatile above 1e-4 Pa, a sharp switch that can itself start or stop the growth. Only this cycle's own layers lend their curves, so another cycle on this face may crowd the same fragment differently. A molecule that may lie on top of the layer takes almost no room, so one that evaporates slowly can pile up past a layer. A metal complex's saddle is raised as its reactants are, and any other by the mean of its two sides. There are no hydrogen bonds between unlike species, so NH3 and H2O are hindered too much. In 5678 of our rev-vdW-DF2 calculations of a fragment or a saddle in a layer of another, made after this rule was chosen, the mean rise was 0.52 eV, and 0.80 eV by this rule, whose mean error was 0.50 eV (77% of the rises' mean size). 40% of those layers were of O, CO, Cl or F, and 75% on pure metals. A full layer can jam, since a step's products need their whole size in it, which can give a false lack of growth. Growth can be very sensitive to those sizes: making one residue 7% smaller cut one cycle's a hundredfold, and giving fragments that differ only in H their own sizes, in place of one, moved some onsets by over 200 K, in several functionals alike. The model also assumes that H crowds only H, that bare metal atoms crowd only each other, that a co-reactant's own O, N, halogen, Si, B, Al or Zn species crowd only each other (but for O beside a halide or oxide precursor), and that all the rest crowd each other. In DFT's layers those groups do crowd each other. The assumption stands in for a real layer's defects and for reactions on top of it, so the groups' amounts can add up to more than a real face holds. One further run has a single group. Where a layer was calculated in two cells, and its lone fragment binds more strongly in the wider one than in the narrower, that gain is left out, as is any smaller repulsion. Once off its Al, the alane's amine is crowded with the precursor's residues, on its own layer's curve, but is raised by at most its binding."}, "checks_against_measurements": ["This model missed our pass mark against published processes (70% of each outcome right, and temperatures within 50 K, better than guessing their median and 75% in order). So did an earlier version, whose cases guided its changes. It ran at its own doses, on flat faces, and is fitted to no case, but wasn't built blind to any. Growth counted, self-limited or not, at any temperature that the paper tried, unless one foreign solid stayed favoured. The figures are rev-vdW-DF2's. Its new cases are too few for a pass. Of 6 processes that grew the metal, it grew it in 3, but all of those are just old cases with one more dose. In 6 that grew an oxide or a nitride, it grew no metal, but nothing else either. For 7 precursors, its temperatures of decomposition were a mean 219 K from the published ones (42% of the absolute temperature; +162 K with its sign), or 120 K (23%; +40 K) if their carbon can become graphite, against 85 K for guessing their median. Many of the published ones are only upper bounds, and one is disputed. On the old cases, which are no test of the changes, it grew the metal in 19 of the 24 that did (RPBE in 4, and rev-vdW-DF2 in 2 if every adsorbate crowds every other), and wrongly in 3 of the 11 that didn't. It was off by 78 K (16%; +58 K) in 18 lowest reported temperatures of growth, against 47 K for guessing, and by 267 K (50%; +255 K) in 8 of decomposition, or 126 K (24%; +37 K) with graphite, against 86 K. Temperatures outside 50 to 650 °C count as those ends, and without graphite 9 of the 15 precursors didn't decompose below 650 °C. Most of the processes that grew the metal burn the ligands of Ru, Rh or Ir, and none confirms the model's growth from a chloride, or of a silicide or an aluminide.", "Against the tabulated enthalpies of 26 whole reactions of 12 precursors (halides, carbonyls and RuO₄), for each molecule of precursor, the mean absolute error was 1.57 eV (47% of the mean size) in rev-vdW-DF2, 1.59 (47%) in r²SCAN+rVV10, 1.94 (57%) in optB88-vdW and 1.76 (52%) in RPBE. Every one was too far uphill in every method, so the methods' spread doesn't show this error. VASP repeated three of them in all but RPBE, and was a further 0.05 to 0.36 eV uphill (2% to 13% of the error). In rev-vdW-DF2, 93 differences between them of over 0.3 eV (5.1 on average) were 15% off, and 95% had the right sign. So rev-vdW-DF2 missed our pass mark (0.5 eV and 15%). For 3 that burn two precursors' ligands, the mean absolute error was 5.53 eV (8.9% of the mean size) in rev-vdW-DF2, 4.46 (7.1%) in r²SCAN+rVV10, 5.67 (9.1%) in optB88-vdW and 4.88 (7.8%) in RPBE. So rev-vdW-DF2 missed our pass mark (the same).", "Against 15 barriers of small molecules on Ru, Rh, Ir and NiAl, derived from measurements (three are those of functionals that match molecular beams, one of them RPBE), the mean absolute error was 0.41 eV (46% of the mean size) in rev-vdW-DF2, 0.50 (55%) in r²SCAN+rVV10, 0.35 (39%) in optB88-vdW and 0.16 (18%) in RPBE. On average rev-vdW-DF2 put the 7 from the gas 0.56 eV (77%) too low, the 5 splittings on the surface 0.29 eV (31%) too low and the 3 recombinations 0.28 eV (22%) too high. In rev-vdW-DF2, 29 differences between them of over 0.2 eV (0.87 on average) were 58% off, and 86% had the right sign. So rev-vdW-DF2 missed our pass mark (0.2 eV and 25%, with differences under 50% off and 85% right in sign). RPBE met it. Trends between faces are barely tested. No measured case had a halogen, a precursor or a large ligand, or was on Mo or a silicide.", "Against 9 binding energies of H, O and small molecules on Ru, Rh and Ir, derived from measurements, the mean absolute error was 0.33 eV (29% of the mean size) in rev-vdW-DF2, 0.49 (43%) in r²SCAN+rVV10, 0.33 (29%) in optB88-vdW and 0.29 (25%) in RPBE. In rev-vdW-DF2, all of them were too strong. RPBE's error is mostly that of NH₃ and two alkanes, which it binds too weakly or not at all. In rev-vdW-DF2, 7 differences between them of over 0.2 eV (0.61 on average) were 25% off, and 100% had the right sign. So rev-vdW-DF2 missed our pass mark (0.2 eV and 25%, with differences under 50% off and 85% right in sign). Trends between faces are barely tested. No measured case had a halogen, a precursor or a large ligand, or was on Mo or a compound."], "this_network": {"fragments": 96, "steps": {"with a saddle": 141, "with no saddle on their lowest proposed path": 1, "with an estimated top": 4, "dropped, since a fragment of theirs falls apart by itself": 2}, "layers": 19}, "how_steps_are_given": "Each functional's list is the reaction energy and the barrier (electronic, in eV), and log10 of the rate constant per second at 200, 300 and 400 °C. All are for the bare face, and count from reactants that lie apart, so crowding changes them. A rate is the constant times each reactant's coverage, and a landing's is for one site at its dose's pressure. The bonds and the prefactor are rev-vdW-DF2's, and the prefactor goes with the electronic barrier at 300 °C. The lists of fastest steps rank only scissions, chosen transfers and desorption, and not additions or most other reverse steps, which may be faster.", "cycle": {"simulation": "rev-vdW-DF2's at 400 °C", "outcome": "the cycles deposit an excess of the co-reactant's metal, with solid IrAl favoured; the co-reactant by itself, from the clean face, goes on depositing its own metal", "route": "A closed route for one unit of film, which doesn't run at any useful rate. It's pieced together from the commonest steps in any of that simulation's cycles, with a preference for taking up a co-reactant and for ordinary by-products.", "net": {"reaction": "Ir(acac)3(g) + 9/8 AlH3(N(CH3)3)(g) → Ir(s) + 9/8 AlH2(acac)(g) + 15/4 CH3CHO(g) + 33/16 C2H4(g) + 9/8 HCN(g)", "electronic energy, and free energy at 200, 300 and 400 °C with each gas at 1 bar, in eV": {"rev-vdW-DF2": [2.58, -2.97, -4.01, -5.04], "r²SCAN+rVV10": [3.12, -2.43, -3.47, -4.5], "optB88-vdW": [2.6, -2.95, -3.99, -5.02], "RPBE": [0.56, -4.98, -6.02, -7.06]}, "agreement": "The functionals agree on the sign at 300 °C, where they differ by up to 2.55 eV, or 58% of its mean size.", "by_other_methods": {"about": "Enthalpy at 298 K, partly from measurement. The gases and the solid's free atoms are in each method, in Gaussians, with rev-vdW-DF2's vibrations. The atoms condense by their elements' measured enthalpies of sublimation (CRC Handbook, 2000), and a compound forms from its elements in rev-vdW-DF2. It has no spin–orbit coupling, whose lowering of a heavy atom would put deposition further downhill. No rate or simulation uses it. Against the tabulated enthalpies of 12 reductions of gaseous halides and oxides by H₂, the mean absolute error was 0.46 eV (20% of the mean size) in ωB97M-V, 0.55 (23%) in ωB97M(2) and 0.35 (15%) in CCSD(T). So ωB97M-V missed our pass mark (0.5 eV and 15%). On the 26 reactions by which the slabs' methods were checked, the mean absolute error was 0.72 eV (21% of the mean size) in ωB97M-V, 0.85 (25%) in ωB97M(2) and 0.32 (9.4%) in CCSD(T). On the 3 that burn ligands, the mean absolute error was 1.68 eV (2.7% of the mean size) in ωB97M-V, 1.68 (2.7%) in ωB97M(2) and 0.32 (2.1%) in CCSD(T) (on the 1 that gave a value). No scored case had Rh or Ir.", "enthalpy_at_25_°C_eV": {"ωB97M-V": 1.84, "ωB97M(2)": 2.46}}}, "doses": [{"dose": "Ir(acac)3", "sum": "Ir(acac)3(g) + 15/8 AlH* → 3/4 Al(s) + Ir(s) + 9/8 Al(acac)* + 15/4 CH3CHO(g) + 15/8 C*", "steps": [{"step": "Ir(acac)3(g) → Ir(acac)3*", "rev-vdW-DF2": [-2.22, 0.0, 3.6, 3.5, 3.5], "r²SCAN+rVV10": [-3.06, 0.0, 3.6, 3.5, 3.5], "optB88-vdW": [-2.22, 0.0, 3.6, 3.5, 3.5], "RPBE": [1.53, 1.53, -22.2, -19.4, -17.3]}, {"step": "Ir(acac)3* → Ir(CH3C(O)CC(CH3)O)(acac)2* + H*", "rev-vdW-DF2": [-0.91, 0.5, 9.5, 10.2, 10.7], "r²SCAN+rVV10": [-1.14, 0.5, 9.6, 10.3, 10.8], "optB88-vdW": [-0.9, 0.57, 8.8, 9.6, 10.2], "RPBE": [0.07, 0.55, 9.0, 9.8, 10.4], "bonds_at_the_saddle": "C–H 1.54 Å", "log10_prefactor": 14.6}, {"step": "Ir(CH3C(O)CC(CH3)O)(acac)2* → Ir(acac)2* + CH3C(O)CC(CH3)O*", "rev-vdW-DF2": [-0.49, 0.66, 6.4, 7.6, 8.5], "r²SCAN+rVV10": [-0.49, 0.75, 5.4, 6.8, 7.8], "optB88-vdW": [-0.45, 0.67, 6.3, 7.6, 8.4], "RPBE": [-1.0, 0.49, 8.2, 9.1, 9.8], "bonds_at_the_saddle": "Ir–O 3.27 Å", "log10_prefactor": 13.4}, {"step": "Ir(acac)2* → Ir(acac)* + acac*", "note": "Its top is the highest of several saddles.", "rev-vdW-DF2": [0.94, 5.5, 7.2, 8.4], "r²SCAN+rVV10": [-0.15, 1.04, 4.4, 6.3, 7.7], "optB88-vdW": [0.03, 0.96, 5.3, 7.0, 8.3], "RPBE": [-0.38, 0.54, 9.8, 10.7, 11.4], "bonds_at_the_saddle": "Ir–O 2.88 Å", "log10_prefactor": 15.5}, {"step": "Ir(acac)* → Ir(CH3C(O)CC(CH3)O)* + H*", "rev-vdW-DF2": [-0.18, 0.9, 5.1, 6.5, 7.6], "r²SCAN+rVV10": [-0.25, 0.91, 4.9, 6.4, 7.5], "optB88-vdW": [-0.1, 0.95, 4.4, 6.0, 7.2], "RPBE": [0.08, 1.09, 3.0, 4.9, 6.1], "bonds_at_the_saddle": "C–H 1.50 Å", "log10_prefactor": 14.4}, {"step": "Ir(CH3C(O)CC(CH3)O)* → Ir* + CH3C(O)CC(CH3)O*", "rev-vdW-DF2": [0.32, 0.93, 3.7, 5.5, 6.7], "r²SCAN+rVV10": [0.33, 0.97, 3.3, 5.1, 6.4], "optB88-vdW": [0.27, 0.83, 4.8, 6.3, 7.4], "RPBE": [0.18, 0.78, 5.3, 6.7, 7.8], "bonds_at_the_saddle": "Ir–O 2.68 Å", "log10_prefactor": 13.6}, {"step": "CH3C(O)CC(CH3)O* → CH3C(C)O* + CH3CO*", "times": "15/8", "rev-vdW-DF2": [-0.19, 0.73, 5.0, 6.3, 7.1], "r²SCAN+rVV10": [0.74, 4.9, 6.2, 7.1], "optB88-vdW": [0.83, 4.0, 5.4, 6.4], "RPBE": [-0.48, 0.88, 3.5, 5.0, 6.0], "bonds_at_the_saddle": "C–C 1.90 Å", "log10_prefactor": 12.7}, {"step": "CH3C(C)O* → CH3CO* + C*", "times": "15/8", "rev-vdW-DF2": [-0.16, 0.63, 5.1, 6.3, 7.0], "r²SCAN+rVV10": [-0.36, 0.52, 6.3, 7.2, 7.8], "optB88-vdW": [-0.11, 0.71, 4.3, 5.6, 6.5], "RPBE": [0.12, 0.95, 1.7, 3.4, 4.6], "bonds_at_the_saddle": "C–C 1.96 Å", "log10_prefactor": 11.8}, {"step": "AlH* → Al* + H*", "times": "15/8", "rev-vdW-DF2": [-0.03, 11.6, 11.9, 12.1], "r²SCAN+rVV10": [-0.06, 0.12, 11.8, 12.0, 12.2], "optB88-vdW": [0.03, 0.22, 10.8, 11.2, 11.4], "RPBE": [0.13, 0.3, 9.9, 10.5, 10.9], "bonds_at_the_saddle": "Al–H 2.77 Å", "log10_prefactor": 13.1}, {"step": "CH3C(O)CC(CH3)O* + H* → acac*", "times": "1/8", "rev-vdW-DF2": [0.39, 0.88, 3.5, 5.1, 6.2], "r²SCAN+rVV10": [0.48, 1.0, 2.2, 4.0, 5.3], "optB88-vdW": [0.36, 0.88, 3.6, 5.1, 6.2], "RPBE": [0.46, 0.79, 4.5, 5.9, 6.9], "bonds_at_the_saddle": "C–H 1.48 Å", "log10_prefactor": 12.8}, {"step": "Al* + acac* → Al(acac)*", "times": "9/8", "note": "Its top is the highest of several saddles.", "rev-vdW-DF2": [-1.48, 0.5, 7.7, 8.7, 9.3], "r²SCAN+rVV10": [-1.45, 0.62, 6.5, 7.6, 8.4], "optB88-vdW": [-1.68, 0.47, 8.1, 9.0, 9.5], "RPBE": [-2.43, 0.51, 7.6, 8.6, 9.2], "bonds_at_the_saddle": "Al–O 2.67 Å", "log10_prefactor": 13.0}, {"step": "CH3CO* + H* → CH3CHO*", "times": "15/4", "rev-vdW-DF2": [0.84, 0.98, 0.6, 2.5, 3.8], "r²SCAN+rVV10": [0.93, 1.11, -0.8, 1.3, 2.8], "optB88-vdW": [0.82, 0.97, 0.7, 2.6, 3.9], "RPBE": [0.96, 1.01, 0.2, 2.2, 3.6], "bonds_at_the_saddle": "C–H 1.16 Å", "log10_prefactor": 11.1}, {"step": "CH3CHO* → CH3CHO(g)", "times": "15/4", "rev-vdW-DF2": [0.92, 0.92, 9.1, 10.7, 11.7], "r²SCAN+rVV10": [1.19, 1.19, 6.3, 8.3, 9.7], "optB88-vdW": [0.9, 0.9, 9.3, 10.8, 11.9], "RPBE": [-0.11, 0.0, 13.0, 13.1, 13.1], "log10_prefactor": 18.8}, {"step": "Ir* → Ir(s)", "reaction_energy_eV": {"rev-vdW-DF2": -1.83, "r²SCAN+rVV10": -1.93, "optB88-vdW": -1.73, "RPBE": -1.72}}, {"step": "Al* → Al(s)", "times": "3/4", "reaction_energy_eV": {"rev-vdW-DF2": 1.25, "r²SCAN+rVV10": 1.29, "optB88-vdW": 1.3, "RPBE": 0.91}}]}, {"dose": "AlH3(N(CH3)3)", "sum": "3/4 Al(s) + 9/8 AlH3(N(CH3)3)(g) + 9/8 Al(acac)* + 15/8 C* → 9/8 AlH2(acac)(g) + 15/8 AlH* + 33/16 C2H4(g) + 9/8 HCN(g)", "steps": [{"step": "AlH3(N(CH3)3)(g) → AlH3(N(CH3)3)*", "times": "9/8", "rev-vdW-DF2": [-4.49, 0.0, 4.9, 4.9, 4.9], "r²SCAN+rVV10": [-5.29, 0.0, 4.9, 4.9, 4.9], "optB88-vdW": [-4.27, 0.0, 4.9, 4.9, 4.9], "RPBE": [-3.33, 0.0, 4.9, 4.9, 4.9]}, {"step": "AlH3(N(CH3)3)* → AlH2(N(CH3)3)* + H*, with no saddle by assumption", "times": "9/8", "note": "Many starts of AlH3(N(CH3)3)* fell apart as they relaxed on the learned potential PET-MAD, so the simulation lets it split and rejoin with no saddle, beside any path that has one. DFT didn't test that.", "reaction_energy_eV": {"rev-vdW-DF2": -0.08, "r²SCAN+rVV10": -0.05, "optB88-vdW": -0.09, "RPBE": -0.1}}, {"step": "AlH2(N(CH3)3)* → AlH(N(CH3)3)* + H*", "times": "9/8", "rev-vdW-DF2": [-0.02, 0.13, 12.3, 12.5, 12.6], "r²SCAN+rVV10": [0.01, 11.9, 12.2, 12.4], "optB88-vdW": [-0.03, 0.15, 12.1, 12.3, 12.5], "RPBE": [-0.04, 0.13, 12.3, 12.5, 12.6], "bonds_at_the_saddle": "Al–H 2.83 Å", "log10_prefactor": 13.6}, {"step": "AlH(N(CH3)3)* → AlH* + N(CH3)3*", "times": "9/8", "rev-vdW-DF2": [0.46, 1.39, -0.6, 1.9, 3.6], "r²SCAN+rVV10": [0.55, 1.67, -3.5, -0.5, 1.6], "optB88-vdW": [0.41, 1.28, 0.6, 2.8, 4.4], "RPBE": [0.94, 1.25, 1.0, 3.2, 4.7], "bonds_at_the_saddle": "Al–N 3.51 Å", "log10_prefactor": 14.1}, {"step": "N(CH3)3* → CH3N(CH2)CH3* + H*", "times": "9/8", "rev-vdW-DF2": [-0.29, 0.77, 5.8, 7.1, 7.9], "r²SCAN+rVV10": [-0.38, 0.73, 6.3, 7.4, 8.3], "optB88-vdW": [-0.23, 0.88, 4.7, 6.1, 7.1], "RPBE": [-0.16, 0.9, 4.5, 6.0, 7.0], "bonds_at_the_saddle": "C–H 1.43 Å", "log10_prefactor": 13.8}, {"step": "CH3N(CH2)CH3* → CH3N(CH)CH3* + H*", "times": "9/8", "rev-vdW-DF2": [-0.26, 0.42, 9.8, 10.4, 10.8], "r²SCAN+rVV10": [-0.34, 0.35, 10.5, 10.9, 11.2], "optB88-vdW": [-0.18, 0.54, 8.5, 9.3, 9.8], "RPBE": [-0.19, 0.51, 8.8, 9.5, 10.1], "bonds_at_the_saddle": "C–H 1.45 Å", "log10_prefactor": 14.0}, {"step": "CH3N(CH)CH3* → CH3N(CH)CH2* + H*", "times": "9/8", "rev-vdW-DF2": [-0.13, 0.86, 5.1, 6.5, 7.5], "r²SCAN+rVV10": [-0.2, 0.82, 5.5, 6.8, 7.7], "optB88-vdW": [-0.07, 0.96, 4.0, 5.6, 6.7], "RPBE": [-0.02, 0.98, 3.8, 5.4, 6.5], "bonds_at_the_saddle": "C–H 1.42 Å", "log10_prefactor": 14.0}, {"step": "CH3N(CH)CH2* → CH3N(CH)CH* + H*", "times": "9/8", "rev-vdW-DF2": [-0.15, 0.54, 9.1, 9.9, 10.6], "r²SCAN+rVV10": [-0.19, 0.52, 9.3, 10.1, 10.7], "optB88-vdW": [-0.16, 0.57, 8.7, 9.7, 10.3], "RPBE": [-0.36, 0.34, 11.3, 11.8, 12.1], "bonds_at_the_saddle": "C–H 1.43 Å", "log10_prefactor": 14.7}, {"step": "CH3N(CH)CH* → CH3NCH* + CH*", "times": "9/8", "rev-vdW-DF2": [-0.58, 0.89, 4.2, 5.8, 6.8], "r²SCAN+rVV10": [-0.69, 0.91, 4.1, 5.6, 6.7], "optB88-vdW": [-0.56, 0.96, 3.6, 5.2, 6.4], "RPBE": [-0.48, 1.11, 1.9, 3.9, 5.2], "bonds_at_the_saddle": "C–N 2.05 Å", "log10_prefactor": 13.6}, {"step": "CH3NCH* → CH2NCH* + H*", "times": "9/8", "rev-vdW-DF2": [0.19, 0.83, 5.1, 6.4, 7.3], "r²SCAN+rVV10": [0.16, 0.85, 4.9, 6.2, 7.1], "optB88-vdW": [0.26, 0.92, 4.1, 5.5, 6.5], "RPBE": [0.32, 1.06, 2.7, 4.3, 5.5], "bonds_at_the_saddle": "C–H 1.57 Å", "log10_prefactor": 13.7}, {"step": "CH2NCH* → CHNCH* + H*", "times": "9/8", "rev-vdW-DF2": [0.29, 0.83, 5.8, 7.1, 8.0], "r²SCAN+rVV10": [0.22, 0.76, 6.5, 7.7, 8.5], "optB88-vdW": [0.29, 0.86, 5.5, 6.8, 7.8], "RPBE": [0.34, 0.87, 5.4, 6.7, 7.7], "bonds_at_the_saddle": "C–H 1.47 Å", "log10_prefactor": 14.4}, {"step": "CHNCH* → CHNC* + H*", "times": "9/8", "rev-vdW-DF2": [0.07, 0.66, 7.5, 8.5, 9.2], "r²SCAN+rVV10": [-0.03, 0.62, 7.9, 8.8, 9.5], "optB88-vdW": [0.73, 6.8, 7.9, 8.7], "RPBE": [0.07, 0.69, 7.2, 8.3, 9.0], "bonds_at_the_saddle": "C–H 1.48 Å", "log10_prefactor": 14.3}, {"step": "Al(acac)* + H* → AlH(acac)*", "times": "9/8", "note": "Its lowest proposed path had no saddle. Any further barrier is the height of a pose on that path over the lowest one.", "rev-vdW-DF2": [-0.07, 0.1, 13.0, 13.1, 13.1], "r²SCAN+rVV10": [-0.11, 0.1, 13.0, 13.1, 13.1], "optB88-vdW": [-0.06, 0.15, 12.8, 13.1, 13.1], "RPBE": [-0.06, 0.08, 13.0, 13.1, 13.1], "log10_prefactor": 14.0}, {"step": "AlH(acac)* + H* → AlH2(acac)*", "times": "9/8", "rev-vdW-DF2": [0.04, 0.11, 12.2, 12.4, 12.5], "r²SCAN+rVV10": [0.01, 0.12, 12.2, 12.3, 12.5], "optB88-vdW": [0.06, 0.15, 11.8, 12.1, 12.2], "RPBE": [-0.04, 0.08, 12.6, 12.7, 12.7], "bonds_at_the_saddle": "Al–H 2.65 Å", "log10_prefactor": 13.3}, {"step": "AlH2(acac)* → AlH2(acac)(g)", "times": "9/8", "rev-vdW-DF2": [3.81, 3.81, -21.8, -14.9, -10.1], "r²SCAN+rVV10": [4.46, 4.46, -28.7, -20.7, -15.0], "optB88-vdW": [3.71, 3.71, -20.8, -14.1, -9.4], "RPBE": [2.73, 2.73, -10.3, -5.5, -2.1], "log10_prefactor": 18.5}, {"step": "CHNC* → CN* + CH*", "times": "9/8", "rev-vdW-DF2": [-0.62, 0.76, 5.3, 6.7, 7.6], "r²SCAN+rVV10": [-0.79, 0.71, 5.9, 7.1, 8.0], "optB88-vdW": [-0.62, 0.82, 4.6, 6.1, 7.1], "RPBE": [-0.58, 0.89, 3.8, 5.4, 6.6], "bonds_at_the_saddle": "N–C 1.86 Å", "log10_prefactor": 13.3}, {"step": "CN* + H* → HCN*", "times": "9/8", "rev-vdW-DF2": [-0.1, 0.95, 2.7, 4.4, 5.6], "r²SCAN+rVV10": [0.01, 1.07, 1.4, 3.3, 4.7], "optB88-vdW": [-0.05, 1.04, 1.8, 3.6, 4.9], "RPBE": [-0.02, 1.02, 2.0, 3.8, 5.1], "bonds_at_the_saddle": "C–H 1.32 Å", "log10_prefactor": 12.8}, {"step": "HCN* → HCN(g)", "times": "9/8", "rev-vdW-DF2": [1.42, 1.42, 2.4, 5.0, 6.7], "r²SCAN+rVV10": [1.67, 1.67, -0.2, 2.8, 4.9], "optB88-vdW": [1.27, 1.27, 3.9, 6.2, 7.8], "RPBE": [0.67, 0.67, 10.3, 11.5, 12.3], "log10_prefactor": 17.4}, {"step": "Al(s) → Al*", "times": "3/4", "reaction_energy_eV": {"rev-vdW-DF2": -1.25, "r²SCAN+rVV10": -1.29, "optB88-vdW": -1.3, "RPBE": -0.91}}, {"step": "Al* + H* → AlH*", "times": "3/4", "rev-vdW-DF2": [0.03, 11.6, 11.9, 12.0], "r²SCAN+rVV10": [0.06, 0.18, 11.5, 11.8, 12.0], "optB88-vdW": [-0.03, 0.19, 11.3, 11.6, 11.9], "RPBE": [-0.13, 11.6, 11.9, 12.0], "bonds_at_the_saddle": "Al–H 2.77 Å", "log10_prefactor": 13.3}, {"step": "C* + H* → CH*", "times": "15/8", "rev-vdW-DF2": [-0.47, 0.63, 6.5, 7.6, 8.4], "r²SCAN+rVV10": [-0.37, 0.68, 6.0, 7.2, 8.1], "optB88-vdW": [-0.5, 0.66, 6.2, 7.3, 8.2], "RPBE": [-0.54, 0.62, 6.6, 7.7, 8.5], "bonds_at_the_saddle": "C–H 1.53 Å", "log10_prefactor": 13.2}, {"step": "2 CH* → C2H2*", "times": "33/16", "rev-vdW-DF2": [0.63, 1.26, -0.6, 1.8, 3.5], "r²SCAN+rVV10": [0.71, 1.31, -1.2, 1.3, 3.0], "optB88-vdW": [0.56, 1.23, -0.3, 2.0, 3.6], "RPBE": [0.58, 1.23, -0.3, 2.0, 3.6], "bonds_at_the_saddle": "C–C 2.33 Å", "log10_prefactor": 12.9}, {"step": "C2H2* + H* → CH2CH*", "times": "33/16", "rev-vdW-DF2": [0.35, 0.67, 5.7, 6.9, 7.8], "r²SCAN+rVV10": [0.48, 0.69, 5.4, 6.7, 7.6], "optB88-vdW": [0.29, 0.71, 5.3, 6.6, 7.5], "RPBE": [0.29, 0.67, 5.7, 6.9, 7.8], "bonds_at_the_saddle": "C–H 1.37 Å", "log10_prefactor": 12.8}, {"step": "CH2CH* + H* → C2H4*", "times": "33/16", "rev-vdW-DF2": [0.45, 8.0, 8.8, 9.4], "r²SCAN+rVV10": [0.25, 0.45, 8.0, 8.8, 9.4], "optB88-vdW": [0.08, 0.48, 7.6, 8.5, 9.2], "RPBE": [0.06, 0.45, 8.0, 8.8, 9.4], "bonds_at_the_saddle": "C–H 1.48 Å", "log10_prefactor": 12.7}, {"step": "C2H4* → C2H4(g)", "times": "33/16", "rev-vdW-DF2": [1.39, 1.39, 2.7, 5.1, 6.8], "r²SCAN+rVV10": [1.6, 1.6, 0.4, 3.2, 5.2], "optB88-vdW": [1.35, 1.35, 3.1, 5.5, 7.1], "RPBE": [0.61, 0.61, 11.0, 12.0, 12.7], "log10_prefactor": 17.3}]}]}, "competing_reactions": {"fastest_steps_of_each_reactant_and_ligand": {"Ir(acac)3*": [{"step": "Ir(acac)3* → Ir(CH3C(O)CC(CH3)O)(acac)2* + H*", "values": "as above"}, {"step": "Ir(acac)3* → Ir(acac)3(g)", "rev-vdW-DF2": [2.22, 2.22, -1.2, 3.0, 5.9], "r²SCAN+rVV10": [3.06, 3.06, -10.1, -4.4, -0.3], "optB88-vdW": [2.22, 2.22, -1.2, 3.0, 5.9], "RPBE": [-1.53, 0.0, 13.0, 13.1, 13.1], "log10_prefactor": 22.5}, {"step": "Ir(acac)3* + H* → Ir(acac)2* + Hacac*", "note": "Its top isn't a converged saddle, but is held where a learned potential's was.", "rev-vdW-DF2": [-0.9, -0.5, 2.1, 3.9], "r²SCAN+rVV10": [-1.02, -0.5, 2.0, 3.8], "optB88-vdW": [-0.87, 1.56, -1.8, 1.0, 2.9], "RPBE": [-0.32, 2.11, -7.6, -3.8, -1.2], "log10_prefactor": 14.7}], "AlH3(N(CH3)3)*": [{"step": "AlH3(N(CH3)3)* → AlH2(N(CH3)3)* + H*, with no saddle by assumption", "values": "as above"}, {"step": "AlH3(N(CH3)3)* → AlH2(N(CH3)3)* + H*", "rev-vdW-DF2": [-0.08, 0.11, 12.3, 12.5, 12.6], "r²SCAN+rVV10": [-0.05, 12.0, 12.2, 12.4], "optB88-vdW": [-0.09, 0.13, 12.2, 12.4, 12.5], "RPBE": [-0.1, 0.12, 12.3, 12.5, 12.6], "bonds_at_the_saddle": "Al–H 2.64 Å", "log10_prefactor": 13.5}, {"step": "AlH3(N(CH3)3)* → AlH3* + N(CH3)3*", "note": "Its top isn't a converged saddle, but is held where a learned potential's was.", "rev-vdW-DF2": [0.21, 1.79, -3.8, -0.7, 1.5], "r²SCAN+rVV10": [0.28, 2.0, -6.0, -2.5, 0.0], "optB88-vdW": [0.15, 1.77, -3.6, -0.5, 1.7], "RPBE": [0.62, 1.56, -1.4, 1.4, 3.3], "log10_prefactor": 15.1}, {"step": "AlH3(N(CH3)3)* → AlH3(N(CH3)3)(g)", "rev-vdW-DF2": [4.49, 4.49, -29.5, -21.4, -15.7], "r²SCAN+rVV10": [5.29, 5.29, -38.0, -28.4, -21.7], "optB88-vdW": [4.27, 4.27, -27.2, -19.5, -14.1], "RPBE": [3.33, 3.33, -17.1, -11.2, -7.0], "log10_prefactor": 18.1}], "acac*": [{"step": "acac* → CH3C(O)CC(CH3)O* + H*", "rev-vdW-DF2": [-0.39, 0.5, 9.4, 10.2, 10.7], "r²SCAN+rVV10": [-0.48, 0.52, 9.2, 10.0, 10.5], "optB88-vdW": [-0.36, 0.51, 9.2, 10.0, 10.6], "RPBE": [-0.46, 0.32, 11.2, 11.7, 12.0], "bonds_at_the_saddle": "C–H 1.48 Å", "log10_prefactor": 14.5}, {"step": "acac* → CH3C(CH)O* + CH3CO*", "rev-vdW-DF2": [-0.71, 0.39, 9.1, 9.8, 10.3], "r²SCAN+rVV10": [-0.8, 0.41, 9.0, 9.7, 10.2], "optB88-vdW": [-0.7, 0.37, 9.3, 10.0, 10.4], "RPBE": [-0.94, 0.36, 9.5, 10.1, 10.6], "bonds_at_the_saddle": "C–C 2.10 Å", "log10_prefactor": 13.2}], "N(CH3)3*": [{"step": "N(CH3)3* → CH3N(CH2)CH3* + H*", "values": "as above"}, {"step": "N(CH3)3* → N(CH3)3(g)", "rev-vdW-DF2": [1.42, 1.42, 3.2, 5.6, 7.3], "r²SCAN+rVV10": [1.71, 1.71, 0.1, 3.0, 5.1], "optB88-vdW": [1.47, 1.47, 2.7, 5.2, 6.9], "RPBE": [0.16, 0.16, 13.0, 13.1, 13.1], "log10_prefactor": 18.1}]}, "the_precursor_alone": {"about": "One dose and purge of the precursor on the clean face at 400 °C, in rev-vdW-DF2's simulation.", "gases_given_off_less_taken_up_per_nm2": {"H2(g)": 4.9, "CO(g)": 2.9, "Ir(acac)3(g)": -0.48}, "left_on_each_nm2": {"C*": 4.0, "CH*": 0.16}, "one_of_its_routes": "Ir(acac)3(g) → Ir(s) + 6 CO(g) + 21/2 H2(g) + 9 C*", "steps": [{"step": "Ir(acac)3(g) → Ir(acac)3*", "values": "as above"}, {"step": "Ir(acac)3* → Ir(CH3C(O)CC(CH3)O)(acac)2* + H*", "values": "as above"}, {"step": "Ir(CH3C(O)CC(CH3)O)(acac)2* → Ir(acac)2* + CH3C(O)CC(CH3)O*", "values": "as above"}, {"step": "Ir(acac)2* → Ir(CH3C(O)CC(CH3)O)(acac)* + H*", "rev-vdW-DF2": [-0.8, 0.57, 8.1, 8.8, 9.3], "r²SCAN+rVV10": [-0.83, 0.56, 8.3, 8.9, 9.4], "optB88-vdW": [-0.54, 0.87, 5.0, 6.2, 7.1], "RPBE": [-0.56, 1.08, 2.8, 4.4, 5.5], "bonds_at_the_saddle": "C–H 1.50 Å", "log10_prefactor": 13.9}, {"step": "Ir(CH3C(O)CC(CH3)O)(acac)* → Ir(acac)* + CH3C(O)CC(CH3)O*", "rev-vdW-DF2": [0.24, 0.96, 4.0, 5.8, 7.1], "r²SCAN+rVV10": [0.2, 0.96, 4.0, 5.8, 7.1], "optB88-vdW": [0.21, 0.89, 4.7, 6.5, 7.6], "RPBE": [-0.28, 0.7, 6.8, 8.2, 9.1], "bonds_at_the_saddle": "Ir–O 2.69 Å", "log10_prefactor": 14.3}, {"step": "Ir(acac)* → Ir(CH3C(O)CC(CH3)O)* + H*", "values": "as above"}, {"step": "Ir(CH3C(O)CC(CH3)O)* → Ir* + CH3C(O)CC(CH3)O*", "values": "as above"}, {"step": "CH3C(O)CC(CH3)O* → CH3C(C)O* + CH3CO*", "times": "3", "values": "as above"}, {"step": "CH3C(C)O* → CH3CO* + C*", "times": "3", "values": "as above"}, {"step": "CH3CO* → CH2CO* + H*", "times": "6", "rev-vdW-DF2": [0.23, 0.95, 3.2, 4.7, 5.8], "r²SCAN+rVV10": [0.11, 0.88, 3.9, 5.4, 6.4], "optB88-vdW": [0.33, 1.08, 1.8, 3.5, 4.8], "RPBE": [0.49, 1.19, 0.6, 2.6, 4.0], "bonds_at_the_saddle": "C–H 1.48 Å", "log10_prefactor": 13.1}, {"step": "CH2CO* → CHCO* + H*", "times": "6", "rev-vdW-DF2": [-0.23, 0.38, 10.8, 11.3, 11.7], "r²SCAN+rVV10": [0.45, 10.1, 10.7, 11.2], "optB88-vdW": [-0.22, 0.42, 10.3, 10.9, 11.4], "RPBE": [-0.35, 0.26, 12.1, 12.4, 12.6], "bonds_at_the_saddle": "C–H 1.43 Å", "log10_prefactor": 14.7}, {"step": "CHCO* → CO* + CH*", "times": "6", "rev-vdW-DF2": [-1.31, 0.41, 9.4, 10.1, 10.6], "r²SCAN+rVV10": [-1.49, 0.37, 9.9, 10.5, 10.9], "optB88-vdW": [-1.3, 0.44, 9.2, 9.9, 10.4], "RPBE": [-1.37, 0.39, 9.6, 10.3, 10.8], "bonds_at_the_saddle": "C–C 1.66 Å", "log10_prefactor": 13.7}, {"step": "CO* → CO(g)", "times": "6", "rev-vdW-DF2": [2.18, 2.18, -6.5, -2.7, 0.0], "r²SCAN+rVV10": [2.43, 2.43, -9.2, -4.8, -1.8], "optB88-vdW": [2.13, 2.13, -6.0, -2.3, 0.4], "RPBE": [1.8, 1.8, -2.5, 0.7, 2.9], "log10_prefactor": 16.5}, {"step": "CH* → C* + H*", "times": "6", "rev-vdW-DF2": [0.47, 1.1, 2.6, 4.5, 5.8], "r²SCAN+rVV10": [0.37, 1.05, 3.2, 4.9, 6.2], "optB88-vdW": [0.5, 1.17, 1.9, 3.9, 5.3], "RPBE": [0.54, 1.17, 1.9, 3.9, 5.3], "bonds_at_the_saddle": "C–H 1.53 Å", "log10_prefactor": 14.2}, {"step": "2 H* → H2*", "times": "21/2", "rev-vdW-DF2": [0.96, 1.01, 4.0, 6.0, 7.3], "r²SCAN+rVV10": [1.18, 1.19, 2.2, 4.4, 6.0], "optB88-vdW": [0.88, 0.95, 4.7, 6.5, 7.8], "RPBE": [0.77, 0.93, 4.9, 6.7, 7.9], "bonds_at_the_saddle": "H–H 0.76 Å", "log10_prefactor": 14.9}, {"step": "H2* → H2(g)", "times": "21/2", "rev-vdW-DF2": [0.05, 0.05, 11.1, 11.0, 11.0], "r²SCAN+rVV10": [0.06, 0.06, 11.0, 10.9, 10.9], "optB88-vdW": [0.06, 0.06, 11.0, 10.9, 10.9], "RPBE": [-0.02, 0.0, 11.8, 11.6, 11.5], "log10_prefactor": 11.4}, {"step": "Ir* → Ir(s)", "values": "as above"}]}, "by_thermodynamics": {"about": "Each reactant's most favourable overall reaction by itself or with the film, whatever its rate, among the calculated solids and this network's gases, by rev-vdW-DF2's free energy at 300 °C.", "Ir(acac)3": {"reaction": "Ir(acac)3(g) → Ir(s) + 27/4 C(s) + 3 CO2(g) + 21/4 CH4(g)", "electronic energy, and free energy at 200, 300 and 400 °C with each gas at 1 bar, in eV": {"rev-vdW-DF2": [-4.68, -9.81, -10.78, -11.72], "r²SCAN+rVV10": [-4.52, -9.65, -10.61, -11.55], "optB88-vdW": [-4.56, -9.69, -10.65, -11.59], "RPBE": [-5.51, -10.64, -11.61, -12.55]}, "agreement": "The functionals agree on the sign at 300 °C, where they differ by up to 1.00 eV, or 9% of its mean size."}, "AlH3(N(CH3)3)": {"reaction": "AlH3(N(CH3)3)(g) → AlN(s) + 3 CH4(g)", "electronic energy, and free energy at 200, 300 and 400 °C with each gas at 1 bar, in eV": {"rev-vdW-DF2": [-4.87, -5.97, -6.21, -6.44], "r²SCAN+rVV10": [-5.29, -6.39, -6.63, -6.86], "optB88-vdW": [-4.94, -6.04, -6.27, -6.5], "RPBE": [-4.98, -6.09, -6.32, -6.55]}, "agreement": "The functionals agree on the sign at 300 °C, where they differ by up to 0.42 eV, or 7% of its mean size."}}, "decomposition_in_the_gas": {"method": "Single points in Gaussian bases in our DFT code, on PBE0-D3(BJ) structures, for the single steps that a search with the learned potential OrbMol-v2 found likeliest. Saddles have transition-state theory's rates, and bonds that break without one a ceiling, from rejoining at every collision. The rates are for 10 Pa of the vapour in 100 Pa of N2, and are forward ones alone, so less is lost where the products rejoin. Surfaces, chains and routes of several steps aren't counted, and can be far faster. Against 5 measured rates of silanes' and aluminium alkyls' eliminations at high pressure, the rates were off by a mean factor of 18.1 in ωB97M-V, 19.8 in PBE0-D3(BJ) and 86.0 in r²SCAN-D4. As free-energy barriers, in ωB97M-V, 8 differences between them of over 0.2 eV (0.68 on average) were 29% off, and 100% had the right sign. So ωB97M-V missed our pass mark (tenfold, with differences under 50% off and 85% right in sign). No transition metal's rate was checked, nor the slowing at low pressure. These rates aren't in the simulation.", "Ir(acac)3": {"fastest_at_400_°C": "Ir(acac)3 → Ir(acac)2 + acac", "log10 of a ceiling on the calculated channels' forward rate per second at 200, 300 and 400 °C": {"ωB97M-V": [-12.3, -6.2, -2.0], "PBE0-D3(BJ)": [-11.5, -5.6, -1.4], "r²SCAN-D4": [-12.6, -6.5, -2.2], "ωB97M(2)": [-14.3, -7.9, -3.4]}}, "AlH3(N(CH3)3)": {"fastest_at_400_°C": "AlH3(N(CH3)3) → AlH3 + N(CH3)3", "log10 of a ceiling on the calculated channels' forward rate per second at 200, 300 and 400 °C": {"ωB97M-V": [2.3, 4.2, 5.3], "PBE0-D3(BJ)": [2.3, 4.2, 5.3], "r²SCAN-D4": [2.0, 4.1, 5.2], "ωB97M(2)": [2.2, 4.2, 5.3], "CCSD(T)": [2.1, 4.1, 5.3]}}}}, "simulated_growth": {"about": "Simulated every 25 °C. Growth is the metal's atoms a nm² in the last cycle, and counts from 0.15. It's unlimited, as in chemical vapour deposition, if it's over 30 or if a dose of the precursor by itself still deposits over a quarter as much after 200 to 1,900 s of it, on the shared steps, which lack any traps or routes that this cycle's add. That deposit may then still be changing, by tenfold or more. What one reactant deposits otherwise is named at about that share, and etching is a net loss of the metal. Such rates assume an endless supply of gas. Self-limited growth needn't be saturated, since the cycle may clear the residues that stop a reactant by itself. A window is where growth is self-limited, the metal's share of the deposit is within 9 at.% of the film's, the precursor doesn't go on depositing with its residues, and no foreign solid is named. One is named only if it's favoured at the end of every dose (in unlimited growth, of the precursor's), among the elements and the incomplete set of compounds, nearly all binary, that were calculated. The face also has to hold over one atom a nm² of each of its foreign elements, even if only in whole ligands, so a solid may be favoured within a window too. Of several, the one that gains most for each of its atoms is named, though another may be more stable. All four functionals put every checked deposition from a halide, a carbonyl or RuO4 too far uphill, by about half of its enthalpy's mean size, so a lack of growth, or etching, may be false even where they agree.", "doubt": "The precursor's carbon has no sink in the model's main runs, so any that stays shuts the face, and limits the growth by assumption. A lack of deposition by the precursor alone, or a window's upper end, is therefore no sign that it's stable. In the other limit, if its carbon can also become graphite with no barrier, which may be too easy, the precursor alone first goes on depositing at 225 °C in rev-vdW-DF2. Only bare C atoms and chains become graphite, so any other fragments can jam the face, and delay that by over 100 K.", "rev-vdW-DF2": {"outcomes": {"50 to 125 °C": "no growth of Ir, with solid C favoured", "150 °C": "no growth of Ir, with solid IrAl favoured; the co-reactant by itself, from the clean face, goes on depositing its own metal", "175 to 650 °C": "the cycles deposit an excess of the co-reactant's metal, with solid IrAl favoured; the co-reactant by itself, from the clean face, goes on depositing its own metal"}, "°C": [100, 150, 200, 250, 300, 350, 400], "Ir in a cycle": [0, 0, 0, 0, 0, 0, 0], "Al in a cycle": [0, 0.74, 19, 370, 4400, 34000, 200000], "Ir from the precursor alone, with no sink for its carbon": [0, 0, 0, 0, 0, 0, 0], "Ir from the precursor alone, if its residues can form solids, and its carbon graphite, with no barrier": [0, 0, 0.04, 0.46, 3.3, 21, 100], "atoms from AlH3(N(CH3)3) alone, in one dose after a long exposure of the clean face": [0, 0.65, 20, 370, 4400, 34000, 200000], "C left in broken ligands by its first dose": [14, 13, 11, 7.3, 5.6, 4.8, 4.3], "at_150_°C_where_the_cycles_give_no_growth": {"left_on_each_nm2": {"Al*": 16, "CH*": 8.0, "Al(N(CH3)3)*": 3.2, "AlH*": 0.35}, "most_limiting_step": "Ir(CH3C(O)CC(CH3)O)(acac)2* → Ir(acac)2* + CH3C(O)CC(CH3)O*, in the dose and purge of Ir(acac)3. Its barrier on the bare face is 0.66 eV. Made ten times faster both ways, it raises the growth a few cycles later from 3.5e-07 to 1.3e-06, the most of 27 tried that pile up no residue. Over the last 20 of 200 more cycles the mean growth is 1.9e-06 with that haste, and 7.6e-07 without."}}, "r²SCAN+rVV10": {"outcomes": {"50 to 175 °C": "no growth of Ir, with solid C favoured", "200 °C": "no growth of Ir, with solid IrAl favoured; the co-reactant by itself, from the clean face, goes on depositing its own metal", "225 to 650 °C": "the cycles deposit an excess of the co-reactant's metal, with solid IrAl favoured; the co-reactant by itself, from the clean face, goes on depositing its own metal"}, "°C": [100, 150, 200, 250, 300, 350, 400], "Ir in a cycle": [0, 0, 0, 0, 0, 0, 0], "Al in a cycle": [0, 0, 0.3, 4.9, 79, 840, 6500], "Ir from the precursor alone, with no sink for its carbon": [0, 0, 0, 0, 0, 0, 0], "Ir from the precursor alone, if its residues can form solids, and its carbon graphite, with no barrier": [0, 0, 0.011, 0.15, 1.3, 10, 66], "atoms from AlH3(N(CH3)3) alone, in one dose after a long exposure of the clean face": [0, 0, 0.21, 5.7, 79, 840, 6500], "still_changing_in_the_last_cycle": "200 °C", "C left in broken ligands by its first dose": [14, 14, 11, 8.3, 7.1, 7.4, 6.6], "at_200_°C_where_the_cycles_give_no_growth": {"left_on_each_nm2": {"Al*": 16, "CH*": 8.6, "Al(N(CH3)3)*": 3.4, "AlH*": 0.082}, "most_limiting_step": "The face is still slowly filling with C, of which the doses remove less than they bring."}}, "optB88-vdW": {"outcomes": {"50 to 100 °C": "no growth of Ir, with solid C favoured", "125 °C": "no growth of Ir, with solid IrAl favoured; the co-reactant by itself, from the clean face, goes on depositing its own metal", "150 to 375 °C": "the cycles deposit an excess of the co-reactant's metal, with solid IrAl favoured; the co-reactant by itself, from the clean face, goes on depositing its own metal", "400 to 525 °C": "the cycles deposit an excess of the co-reactant's metal, with solid AlN favoured; the co-reactant by itself, from the clean face, goes on depositing its own metal", "550 to 650 °C": "the cycles deposit an excess of the co-reactant's metal, with solid IrAl favoured; the co-reactant by itself, from the clean face, goes on depositing its own metal"}, "°C": [100, 150, 200, 250, 300, 350, 400], "Ir in a cycle": [0, 0, 0, 0, 0, 0, 0], "Al in a cycle": [0, 1.8, 42, 750, 8400, 62000, 350000], "Ir from the precursor alone, with no sink for its carbon": [0, 0, 0, 0, 0, 0, 0], "Ir from the precursor alone, if its residues can form solids, and its carbon graphite, with no barrier": [0, 0, 0.055, 0.58, 4.2, 26, 120], "atoms from AlH3(N(CH3)3) alone, in one dose after a long exposure of the clean face": [0, 1.6, 42, 750, 8400, 62000, 350000], "still_changing_in_the_last_cycle": "125 °C", "C left in broken ligands by its first dose": [14, 13, 12, 9.1, 7.1, 5.4, 4.2], "at_125_°C_where_the_cycles_give_no_growth": {"left_on_each_nm2": {"Al*": 15, "Al(N(CH3)3)*": 3.4, "CH3C(C)O*": 2.5, "CH*": 2.0}, "most_limiting_step": "CO* → CO(g), in the dose and purge of Ir(acac)3. Its barrier on the bare face is 2.13 eV. Made ten times faster both ways, it raises the growth a few cycles later from 1.1e-07 to 1.1e-06, the most of 31 tried that pile up no residue. Over the last 20 of 200 more cycles the mean growth is 1.6e-05 with that haste, and 4.9e-07 without."}}, "RPBE": {"outcomes": {"50 to 150 °C": "no growth of Ir, with solid IrAl favoured", "175 °C": "no growth of Ir, with solid IrAl favoured; the co-reactant by itself, from the clean face, goes on depositing its own metal", "200 to 650 °C": "the cycles deposit an excess of the co-reactant's metal, with solid IrAl favoured; the co-reactant by itself, from the clean face, goes on depositing its own metal"}, "°C": [100, 150, 200, 250, 300, 350, 400], "Ir in a cycle": [0, 0, 0, 0, 0, 0, 0], "Al in a cycle": [0, 0.12, 4.3, 98, 1300, 11000, 73000], "Ir from the precursor alone, with no sink for its carbon": [0, 0, 0, 0, 0, 0, 0], "Ir from the precursor alone, if its residues can form solids, and its carbon graphite, with no barrier": [0, 0, 0, 0, 0, 0, 0], "atoms from AlH3(N(CH3)3) alone, in one dose after a long exposure of the clean face": [0, 0.12, 4.3, 98, 1300, 11000, 73000], "still_changing_in_the_last_cycle": "150 °C", "C left in broken ligands by its first dose": [0, 0, 0, 0, 0, 0, 0], "at_175_°C_where_the_cycles_give_no_growth": {"left_on_each_nm2": {"Al*": 16, "Al(N(CH3)3)*": 3.4}}}, "rev-vdW-DF2, if every adsorbate crowds every other": {"50 to 75 °C": "no growth of Ir, with solid IrAl favoured", "100 to 125 °C": "no growth of Ir, with solid C favoured", "150 to 650 °C": "no growth of Ir, with solid IrAl favoured"}}, "one_simulated_cycle": {"about": "Cycle 5 of rev-vdW-DF2's simulation at 400 °C, on each nm². Only the largest amounts are given.", "doses": [{"dose": "Ir(acac)3", "gases_given_off_less_taken_up": {"N(CH3)3(g)": 0.056, "H2(g)": 0.0063}, "left_after_its_purge": {"Al*": 15, "AlH*": 5.1, "C*": 4.2, "Al(N(CH3)3)*": 0.69, "C2*": 0.63, "CH*": 0.11}}, {"dose": "AlH3(N(CH3)3)", "gases_given_off_less_taken_up": {"H2(g)": 300000, "AlH3(N(CH3)3)(g)": -200000, "N(CH3)3(g)": 200000, "HCN(g)": 0.91, "C2H4(g)": 0.87, "CH4(g)": 0.054, "C2H2(g)": 0.0072}, "left_after_its_purge": {"Al*": 16, "AlH*": 5.0, "C*": 4.1, "Al(N(CH3)3)*": 0.75, "C2*": 0.59, "CH*": 0.21}}]}, "simulated_window_up_to_400_°C": {"rev-vdW-DF2": "none", "r²SCAN+rVV10": "none", "optB88-vdW": "none", "RPBE": "none", "agreement": "No functional has one.", "rev-vdW-DF2, if every adsorbate crowds every other": "none"}}